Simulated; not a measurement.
{"fragment": "Ir(MeCp)(chd)", "formula": "IrC12H15", "covered_by": "O*, 14 in the cell, or 7.7 a nm²", "abbreviations": {"MeCp": "methylcyclopentadienyl, C6H7", "chd": "1,3-cyclohexadiene, C6H8"}, "face": "Ir(211)", "about": "Part of a network of reactions for the thermal atomic layer deposition of Ir on itself. The slab was cut from the crystal at rev-vdW-DF2's lattice (a = 3.859 Å), and is 8.5 Å thick, with its lowest 50% of atoms held. It has (111) terraces three atoms wide, between (100) steps. In rev-vdW-DF2's tests of this slab with Cl, CO and an adatom, a finer k-mesh than the energies' moved an energy of adsorption by up to 0.008 eV (0.4%), a wider cell (where the site was the same) by 0.009 eV (0.5%), and more held layers by 0.02 eV (1.2%), where the percentages are of those energies' mean size.", "method": "Plane-wave PAW DFT in our DFT code. rev-vdW-DF2 made the structures and vibrations, from starts that learned potentials proposed, and r²SCAN+rVV10, optB88-vdW and RPBE are single points on those structures. optB88-vdW is close kin to rev-vdW-DF2, so their agreement shows little. RPBE has no dispersion, so it binds large fragments too weakly, to the slab and to each other. A star marks what is adsorbed. Energies are electronic, with no zero-point energy unless they say so. PET-MAD ran with D3 dispersion. The slab is Ir120, with its lowest 60 atoms held, in a cell of 1.82 nm² by 30 Å, with a dipole correction. Its k-mesh is 2×2 shifted for structures and 2×2 shifted for energies, which are extrapolated from a Gaussian smearing of 0.2 eV. Each energy had a search for lower electronic states. rev-vdW-DF2's also tested for a magnet, and the other methods have spin only where it found one. In a bond or a structure the slab's atoms are marked (s) and the layer's (l), and z is from the slab's highest atom under the layer alone. Atoms count as bonded within 1.22 times the sum of their covalent radii plus 0.1 Å, and hollows of different stacking aren't told apart. Wavenumbers are with the slab held still, so by the reduced mass the stretch of a bond to one of its atoms is too low, by up to about half where that atom is much the lighter. The layer is held still too, so the stretch of a heavy atom's bond to one of its light atoms can be several times too low. The layer's copies are spectators, and whatever the equation names is added to them. Every structure has that same count, which stay whole on the slab but are arranged anew, and its energy is taken against the layer alone, as its own search arranged it, which needn't be the lowest way. What is added can squeeze the spectators into the rest of a small cell, which can cost more than on a wide face at this coverage. Only a metal atom that is added, bare or in a complex, may bond to spectators, and not if one of its ligands is their like. Any other bond to one counts as another species, and so as another step. Whether such a layer would form, or last at a process's temperature, isn't tested here.", "the_layer_alone_in_rev-vdW-DF2": {"copies_by_their_bonds": {"O to 2 Ir": 10, "O to 3 Ir": 4}}, "known_errors": ["Against 9 binding energies of H, O and small molecules on Ru, Rh and Ir, derived from measurements, the mean absolute error was 0.33 eV (29% of the mean size) in rev-vdW-DF2, 0.49 (43%) in r²SCAN+rVV10, 0.33 (29%) in optB88-vdW and 0.29 (25%) in RPBE. In rev-vdW-DF2, all of them were too strong. RPBE's error is mostly that of NH₃ and two alkanes, which it binds too weakly or not at all. In rev-vdW-DF2, 7 differences between them of over 0.2 eV (0.61 on average) were 25% off, and 100% had the right sign. So rev-vdW-DF2 missed our pass mark (0.2 eV and 25%, with differences under 50% off and 85% right in sign). Trends between faces are barely tested. No measured case had a halogen, a precursor or a large ligand, or was on Mo or a compound.", "In all 26 whole reactions that were checked against tabulated enthalpies (of metal halides, carbonyls and RuO₄), all four methods put the way from the gaseous precursor to the film too far uphill, by a mean 1.6 to 1.9 eV a molecule (47% to 57% of the mean size). Their spread doesn't show this error, and how it's shared among the steps is unknown.", "That check is of clean faces. Among spectators only two values were checked, water's binding among O on Ru and CO's barrier to burning among O on Rh (with 0.44 of a layer, against the measured 0.5), and the mean absolute error was 0.18 eV (20% of the mean size) in rev-vdW-DF2, 0.33 (37%) in r²SCAN+rVV10, 0.18 (21%) in optB88-vdW and 0.27 (30%) in RPBE. These are too few for a pass.", "A lower arrangement may exist. A fragment that is no step's reactant has seldom had such a start.", "Of 161 random states and tops on covered faces, a search twice as long from another seed found one lower by over 0.1 eV for 29 (18%), by 1.12 eV at most, and only a higher one for 25. It found one for 1 of the 2 that had none.", "In 14 random cases with no spin in the narrower cells, VASP's r²SCAN+rVV10 gave the saddles' heights over their two ends within 0.008 eV of this program's on average (1.0% of their mean size), and 0.04 eV at worst."], "search": "The learned potential PET-MAD relaxed 56 starts, and then 32 changes to the lowest. The starts brought the free molecule down onto the layer or into a hole in it, or took its poses from the clean face, so a lower form may lie behind a barrier. Some were set aside, as it broke up (1 start). Another learned potential relaxed the lowest again. DFT relaxed 6 of the proposed structures. The given state is from one that was taken from the path of a step.", "reaction": "Ir(MeCp)(chd)(g) → Ir(MeCp)(chd)*", "its_energy_eV": {"covered": {"rev-vdW-DF2": -2.33, "r²SCAN+rVV10": -3.01, "optB88-vdW": -2.35, "RPBE": 1.04, "range": "4.05 eV, 186% of their mean size (0.68 eV without RPBE)", "signs": "differ, but only by RPBE's"}, "clean": {"rev-vdW-DF2": -4.9, "r²SCAN+rVV10": -5.58, "optB88-vdW": -4.77, "RPBE": -1.95}}, "rise_from_the_clean_face_eV": {"rev-vdW-DF2": 2.58, "r²SCAN+rVV10": 2.57, "optB88-vdW": 2.42, "RPBE": 2.99, "range": "0.57 eV, 22% of their mean size (0.16 eV without RPBE)", "signs": "agree"}, "entrance": "PET-MAD pressed the molecule through the layer onto the slab and lifted it off in several ways, and DFT relaxed only the highest point of the lowest one or two, with the height of its centre held and springs that keep its bonds from stretching far, which can raise it. A point whose layer then moved by over 0.8 Å is passed over, so the easiest way in may be lower. It lay 2.8 Å from the slab, and at -1.33 eV against the free molecule in rev-vdW-DF2. So no clear barrier over the gas was seen, but the potential may hide one further in. In rev-vdW-DF2 it takes 0.7 eV/Å to hold it there, so it's on a steep slope, and the top lies elsewhere. The layer moved by up to 0.3 Å in that relaxation, so a point further in may lie higher.", "in_rev-vdW-DF2": {"bonded": "Ir to 3 Ir; C to 1 Ir (×4)", "bonded_on_the_clean_face": "Ir to 5 Ir; C to 1 Ir (×7)", "bonds_to_the_slab_Å": {"Ir1–Ir(s)": [2.57, 2.76, 2.91], "C6–Ir(s)": [2.16], "C7–Ir(s)": [2.26], "C9–Ir(s)": [2.23], "C11–Ir(s)": [2.12]}, "own_bonds_Å": {"C2–C6": 1.51, "C6–C7": 1.5, "C7–C9": 1.42, "C9–C11": 1.49, "Ir1–C13": 2.29, "C6–C13": 1.5, "C11–C13": 1.49, "Ir1–C15": 2.17, "Ir1–C17": 2.22, "C15–C17": 1.43, "Ir1–C19": 2.21, "C17–C19": 1.43, "C19–C21": 1.51, "C21–C24": 1.54, "Ir1–C27": 2.18, "C15–C27": 1.43, "C24–C27": 1.52}, "bader_charge_e": 0.5, "bader_charges_e": {"Ir1": 0.31, "C2": 0.02, "C6": -0.08, "C7": -0.09, "C9": -0.08, "C11": -0.08, "C13": -0.08, "C15": -0.08, "C17": -0.09, "C19": -0.06, "C21": 0.05, "C24": 0.05, "C27": -0.06}, "work_function_eV": {"the_layer_alone": 6.82, "with_it": 5.32}, "wavenumbers_cm-1": "38 52 62 96 107 119 140 152 187 224 252 257 271 315 330 343 353 392 404 436 532 549 570 571 621 659 748 784 789 815 823 836 843 867 870 890 926 932 939 948 984 990 996 999 1003 1017 1039 1041 1099 1117 1120 1150 1177 1207 1212 1238 1267 1292 1297 1309 1356 1358 1380 1400 1413 1427 1432 1447 1456 2907 2932 2941 2966 2981 2981 3036 3045 3051 3065 3077 3080 3087 3090 3090", "to_the_nearest_spectators_Å": ["H18–O(l) 2.54", "H4–O(l) 2.62", "C11–O(l) 2.62"], "structure_Å": "Ir1 0.00 0.00 1.21; C2 -3.38 1.62 2.63; H3 -3.76 1.28 3.61; H4 -4.17 2.26 2.19; H5 -2.49 2.25 2.81; C6 -3.07 0.42 1.77; C7 -4.25 -0.42 1.38; H8 -5.28 -0.07 1.49; C9 -3.88 -1.80 1.44; H10 -4.58 -2.62 1.60; C11 -2.45 -1.88 1.83; H12 -2.14 -2.74 2.44; C13 -1.99 -0.52 2.22; H14 -1.70 -0.40 3.27; C15 1.52 1.16 2.25; H16 2.07 1.95 1.74; C17 1.96 -0.20 2.23; H18 2.88 -0.51 1.72; C19 1.04 -1.13 2.80; H20 1.20 -2.19 2.58; C21 0.45 -0.80 4.16; H22 -0.40 -1.46 4.37; H23 1.21 -1.05 4.92; C24 0.06 0.69 4.24; H25 -0.97 0.82 4.60; H26 0.70 1.23 4.97; C27 0.26 1.36 2.89; H28 -0.19 2.35 2.76; Ir(s) 0.20 1.03 -1.50; Ir(s) -2.09 0.67 -0.13; Ir(s) -1.40 -2.04 -0.02; Ir(s) -3.93 -1.20 -0.72; O(l) 5.08 0.68 1.35; O(l) -5.88 2.53 0.23; O(l) -0.33 -3.25 1.09"}, "notes": ["Ir(MeCp)(chd)* is bound differently on the clean face (Ir to 5 Ir; C to 1 Ir (×7)), so the two faces' values are of unlike states."], "doubts": ["Some of these results are doubtful; see the notes after them."], "notes_on_the_results": {"doubts": ["Ir(MeCp)(chd)* has a ring that lies on the surface, and holds its Ir by only one carbon, so it's well on the way to splitting.", "In rev-vdW-DF2 1 of 6 starts of Ir(MeCp)(chd)* didn't stay as they were. The lowest of those became Ir(chd)* + (MeCp)*, 0.14 eV below the given state, which may be short-lived.", "Ir(MeCp)(chd)* on the clean face has a ring that lies on the slab, and holds its Ir by only one carbon, so it's well on the way to splitting.", "In rev-vdW-DF2 1 of 4 starts of Ir(MeCp)(chd)* on the clean face didn't stay as they were. The lowest of those became Ir(chd)* + (MeCp)*, 0.50 eV above the given state, which may be short-lived."]}, "run_times": ["a search for a fragment's layers with the learned potential PET-MAD (158 atoms): 4,424 s on 16 vCPUs (AMD EPYC).", "anneals by molecular dynamics, and relaxations with a learned potential, and not DFT (134 atoms): 85 s on one shared H100.", "relaxations with a learned potential, and not DFT, 2 runs (134 to 162 atoms): 1 to 4 s each on one shared H100.", "rev-vdW-DF2 relaxation of a slab in our DFT code, 10 runs (134 to 162 atoms): 183 to 4,645 s each on 16 vCPUs (AMD EPYC, Intel Xeon).", "rev-vdW-DF2 single point on a slab in our DFT code, with a search for lower electronic states, 5 runs (134 atoms): 190 to 1,810 s each on 16 vCPUs (AMD EPYC, Intel Xeon).", "a search for a fragment's poses with the learned potential PET-MAD (148 atoms): 3,500 s on 16 vCPUs (Intel Xeon).", "a search for a fragment's poses among spectators with the learned potential PET-MAD (162 atoms): 1,751 s on 16 vCPUs (AMD EPYC).", "r²SCAN+rVV10 single point on a slab in our DFT code, with a search for lower electronic states, 4 runs (134 to 162 atoms): 464 to 607 s each on 16 vCPUs (AMD EPYC, Intel Xeon).", "optB88-vdW single point on a slab in our DFT code, with a search for lower electronic states, 4 runs (134 to 162 atoms): 148 to 252 s each on 16 vCPUs (AMD EPYC, Intel Xeon).", "RPBE single point on a slab in our DFT code, with a search for lower electronic states, 4 runs (134 to 162 atoms): 102 to 133 s each on 16 vCPUs (AMD EPYC, Intel Xeon).", "a run of our DFT code that needed more memory, 2 runs (162 atoms): 1,059 to 2,668 s each on 16 vCPUs (Intel Xeon).", "rev-vdW-DF2 single point on a slab in our DFT code, with a search for lower electronic states, 2 runs (162 atoms): 323 to 723 s each on 32 vCPUs (AMD EPYC, Intel Xeon).", "rev-vdW-DF2 force constants of an adsorbate by finite differences in our DFT code, 5 runs (162 atoms): 2,391 to 6,880 s each on 16 vCPUs (Intel Xeon).", "rev-vdW-DF2 relaxation with a molecule's height held in our DFT code, with the learned potential PET-MAD choosing the steps, 2 runs (162 atoms): 997 to 6,197 s each on 16 vCPUs (AMD EPYC, Intel Xeon)."]}